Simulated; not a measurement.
{"formula": "CaPt5As", "space_group": "R-3", "property": "electric field gradients and quadrupole couplings", "method": {"name": "r²SCAN", "program": "dft", "known_error": "In our tests on 74 crystals, 83 quadrupole couplings of various elements lay typically 10% from the measured ones, and within 25% four times in five, though small ones can be far off."}, "notes": ["The gradients are for atoms at rest. Vzz is the tensor's principal value of largest size. A coupling is the size of eQVzz/h, for the isotope's tabulated quadrupole moment Q (Stone, IAEA, INDC(NDS)-0833, 2021). A site's number counts its element's sites in the structure's order.", "Spin–orbit coupling is left out, which can move the gradients at and beside Pt. In our tests it moved some heavy elements' by next to nothing, and Bi's in Bi₂Se₃ by over half."], "caution": "Some of these results are doubtful; see the notes after them.", "values": {"sites": {"Ca1": {"Vzz_1e21_V_per_m2": -0.04}, "Ca2": {"Vzz_1e21_V_per_m2": 2.43, "asymmetry": 0.0, "isotope": "43Ca", "quadrupole_coupling_size_MHz": 2.4, "highest_NQR_line_MHz": 0.514}, "Pt1": {"Vzz_1e21_V_per_m2": null}, "Pt2": {"Vzz_1e21_V_per_m2": null}, "Pt3": {"Vzz_1e21_V_per_m2": null}, "As": {"Vzz_1e21_V_per_m2": -10.5, "asymmetry": 0.0, "Vzz_axis": "along c (towards a neighbouring Pt)", "isotope": "75As", "quadrupole_coupling_size_MHz": 79.1, "highest_NQR_line_MHz": 39.5}}}, "structure": {"cell": {"a": 5.296, "c": 30.024}, "sites": [["Ca", "3a", 0, 0, 0], ["Ca", "3b", 0, 0, 0.5], ["Pt", "6c", 0, 0, 0.1658], ["Pt", "6c", 0, 0, 0.3172], ["Pt", "18f", 0.0013, 0.4253, 0.5753], ["As", "6c", 0, 0, 0.3961]], "relaxed_in": "r²SCAN", "starting_structure": "a calculated one, made by putting other elements into a structure from the Materials Project or the Crystallography Open Database and relaxing it with the learned potential PET-OMat"}, "ground_state": {"method": "r²SCAN", "program": "dft", "energy_above_hull_meV_per_atom": 26, "magnetic_order": "none"}, "notes_on_the_results": {"notes": ["In 10²¹ V/m², Vzz comes out as −4.29 (asymmetry 0.00) at Pt1, −16.0 (asymmetry 0.00) at Pt2 and −16.6 (asymmetry 0.11) at Pt3. That isn't given as a value, since it's what is left of large parts that cancel, on which our codes have disagreed.", "By Löwdin's projections, As's p orbital along the axis of Vzz holds 1.21 electrons, and the two across it 1.09 each on average. These counts move charge from anions to cations, so they compare only between sites with like neighbours, and to about 0.03 electron. In our tests an imbalance of under 0.2 electron followed the gradient poorly.", "At Ca1 and Ca2, a coarser mesh of k-points may change the gradient by up to a quarter, or by 0.04 × 10²¹ V/m² where it is small.", "At Ca1 the asymmetry comes out as 0.00, and 43Ca's coupling and highest NQR line as 0.037 and 0.008 MHz. Only Vzz is given as a value, and it shows only that the gradient is near zero, since in a metal so small a one may be mostly the k-mesh's noise."]}, "run_times": {"this_property": ["r²SCAN single point with electric field gradients, 2 runs (14 atoms): 12 s (400 k-points) and 15 s (864 k-points) on 16 vCPUs (AMD EPYC).", "r²SCAN single point (14 atoms, 400 k-points): 15 s on 16 vCPUs (AMD EPYC).", "Together these used 11 vCPU-minutes."]}}